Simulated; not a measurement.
{"formula": "BaAg2Sb2", "space_group": "P4/nmm", "property": "Mössbauer parameters", "of": {"nucleus": "121Sb"}, "method": {"name": "r²SCAN+rVV10", "program": "dft", "known_error": "In our tests its isomer shifts missed 16 measured ones by 0.5 mm/s on average, and its quadrupole couplings missed 83 measured ones of various elements, three of them Sb's, by 10% in the median."}, "notes": ["The parameters are for atoms at rest. Velocities are for the γ ray of 37.13 keV. The coupling is eQVzz, for the ground level's tabulated quadrupole moment Q of −543 mb (Stone, IAEA, INDC(NDS)-0833, 2021). A site's number counts its element's sites in the structure's order.", "The isomer shift is against InSb, from the density at the nucleus by a straight line that is fitted to the measured shifts of 16 sites. In our tests that line put InSb itself at +0.47 mm/s, and not at zero. How well it ranks similar crystals hasn't been tested.", "Spin–orbit coupling is left out, which can move the gradients at and beside Sb. In our tests it moved some heavy elements' by next to nothing, and Bi's in Bi₂Se₃ by over half."], "caution": "Some of these results are doubtful; see the notes after them.", "values": {"sites": {"Sb1": {"isomer_shift_mm_per_s": -1.77, "quadrupole_coupling_mm_per_s": 13.16, "Vzz_1e21_V_per_m2": -30.0, "asymmetry": 0, "Vzz_axis": "along c"}, "Sb2": {"isomer_shift_mm_per_s": 1.15, "quadrupole_coupling_mm_per_s": -1.26, "Vzz_1e21_V_per_m2": 2.87, "asymmetry": 0, "Vzz_axis": "along c (towards a neighbouring Ag)"}}, "mean_isomer_shift_mm_per_s": -0.31}, "structure": {"origin_choice": 2, "cell": {"a": 4.807, "c": 11.6}, "sites": [["Ba", "2c", 0.25, 0.25, 0.2419], ["Ag", "2a", 0.75, 0.25, 0], ["Ag", "2c", 0.25, 0.25, 0.6338], ["Sb", "2b", 0.75, 0.25, 0.5], ["Sb", "2c", 0.25, 0.25, 0.8682]], "relaxed_in": "r²SCAN+rVV10", "starting_structure": "a calculated one, made by putting other elements into a structure from the Materials Project or the Crystallography Open Database and relaxing it with the learned potential PET-OMat"}, "ground_state": {"method": "r²SCAN+rVV10", "program": "dft", "energy_above_hull_meV_per_atom": 6, "magnetic_order": "none"}, "notes_on_the_results": {"notes": ["At Sb2, a coarser mesh of k-points changes the quadrupole coupling by 0.09 mm/s.", "By Löwdin's projections, Sb1's valence shell holds 1.75 s and 3.58 p electrons, of which the p orbital along the axis of Vzz holds 1.41 electrons, and the two across it 1.09 each on average; Sb2's valence shell holds 1.61 s and 4.01 p electrons, of which the p orbital along the axis of Vzz holds 1.34 electrons, and the two across it 1.34 each on average. These counts move charge from anions to cations, so they compare only between sites with like neighbours, and to about 0.03 electron. In our tests such counts followed large changes of a gradient, but not always those of about 10%. In a few test crystals an s electron was worth about −19 mm/s of shift, and a p electron +1.", "The remaining notes are on the crystal's structure and ground state.", "The crystal's relaxation began in space group P2_1/m with 10 atoms in the primitive cell, and ended within 0.03 Å of the higher symmetry of space group P4/nmm.", "The crystal lies 6 meV per atom above another structure of this formula, one from our own calculations in space group C2/m."]}, "run_times": {"this_property": ["r²SCAN+rVV10 single point with electric field gradients, 2 runs (10 atoms): 25 s (720 k-points) and 34 s (1,440 k-points) on 16 vCPUs (AMD EPYC).", "r²SCAN+rVV10 single point (10 atoms, 300 k-points): 20 s on 16 vCPUs (AMD EPYC).", "Together these used 21 vCPU-minutes."]}}